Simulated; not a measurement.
{"formula": "La2BiO2", "space_group": "I4/mmm", "property": "lattice thermal conductivity", "of": {"temperature_K": 300}, "method": {"name": "harmonic phonons by finite displacements in r²SCAN", "program": "Our DFT code for the forces and phonopy 4.13 for the interpolation, with our own scripts for the force constants and sums", "known_error": "In our tests of r²SCAN, 11 of 136 crystals with a measured structure had an imaginary mode, and in 7 crystals whose lowest mode was at 20i to 73i cm⁻¹, VASP's lay within 9 cm⁻¹ of it."}, "notes": ["The electrons are smeared by 0.15 eV, which weakens any anomaly that comes from the Fermi surface.", "In a metal an imaginary mode can depend on the functional: in our test on a compound without moments, one of about 70i cm⁻¹ in r²SCAN was a real 75 in PBEsol.", "The k-points can move a metal's low modes far: in our tests a denser mesh raised one by half in one metal, and made a large imaginary one real in another.", "Wavevectors q are in the reciprocal axes of the conventional cell.", "The vibrations are calculated without spin–orbit coupling, which can shift them with such heavy atoms."], "values": {"conductivity_W_per_m_K": null}, "structure": {"cell": {"a": 4.078, "c": 14.244}, "sites": [["La", "4e", 0, 0, 0.3352], ["Bi", "2a", 0, 0, 0], ["O", "4d", 0, 0.5, 0.25]], "relaxed_in": "r²SCAN", "starting_structure": "a calculated one from the Materials Project"}, "ground_state": {"method": "r²SCAN", "program": "our DFT code", "energy_above_hull_meV_per_atom": 0, "magnetic_order": "none"}, "notes_on_the_results": {"notes": ["No conductivity was calculated, since the Boltzmann equation needs every phonon to be real.", "There are imaginary modes at 3 of the 10 wavevectors that were calculated. The lowest calculated mode is 29i cm⁻¹ at q = (1/4, 1/4, 0). It has 97% of its kinetic energy on Bi, and moves the atoms mostly perpendicular to c. Bi moves furthest. So the crystal, as calculated, would distort at 0 K, unless zero-point motion prevents it. Heat can make such a structure stable, which harmonic phonons can't show."]}, "run_times": {"this_property": ["Our DFT code, r²SCAN single point (5 atoms, 1,024 k-points): 24 s on 4 vCPUs (Intel Xeon).", "Our DFT code, r²SCAN single point, 35 runs: from 22 s (10 atoms, 512 k-points) to 3.0 min (20 atoms, 256 k-points) on 16 vCPUs, summing to 47 min.", "phonopy, phonon spectrum and thermal properties from given force constants (5 atoms): 1 s on 4 vCPUs (AMD EPYC).", "phonopy, phonon density of states from given force constants (5 atoms): 1 s on 4 vCPUs (AMD EPYC).", "Together these used 13 vCPU-hours."]}}